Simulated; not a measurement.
{"formula": "Fe13Co3", "space_group": "P4/mmm", "property": "magnetic moments under pressure", "method": {"name": "r²SCAN, from cells of slightly less and more volume with the shape and atoms relaxed, at 0 K", "program": "dft", "known_error": "In our tests of r²SCAN on three strongly magnetic metals, the net moment's fall with pressure was within 12% of the measured one in two of them, but three times too small in YFe₂, and in 29 crystals whose d ln m/d ln V was 1 or more, another meta-GGA found no magnetic order in half, and typically differed by a factor of two in the rest."}, "notes": ["The remaining notes are on the crystal's structure and ground state.", "r²SCAN puts the magnetic metals Cr, Fe and Co too low in energy beside many of their compounds, so one that has been made can seem unstable, most of all where that element is among its competing phases.", "r²SCAN can give a metal moments that are too large, or that the real one lacks, and can choose the wrong order."], "values": {"log_moment_slope_with_log_volume": 0.47, "hydrostatic_bulk_modulus_GPa": 192}, "structure": {"cell": {"a": 5.689, "c": 5.687}, "sites": [["Fe", "1a", 0, 0, 0], ["Fe", "2e", 0, 0.5, 0.5], ["Fe", "2f", 0, 0.5, 0], ["Fe", "8r", 0.2514, 0.2514, 0.2519], ["Co", "1b", 0, 0, 0.5], ["Co", "1c", 0.5, 0.5, 0], ["Co", "1d", 0.5, 0.5, 0.5]], "relaxed_in": "r²SCAN", "starting_structure": "a calculated one from the Materials Project"}, "ground_state": {"method": "r²SCAN", "program": "dft", "energy_above_hull_meV_per_atom": 7, "magnetic_order": "ferromagnetic"}, "notes_on_the_results": {"notes": ["With 2% less and more volume (steps of 0.02 in ln V), and the shape and atoms relaxed, in the same magnetic order, the pressure changes by +3.93 and −3.76 GPa, which is a bulk modulus of 192 GPa. Each 1% of volume changes a by 0.34% and c by 0.32%.", "The integral of the spin density's size, which is 2.80 μB per atom, changes by −1.05% when squeezed and by +0.85% when stretched, so d ln m/d ln V is 0.47. The net moment changes by −0.324 and +0.209 μB per formula unit."]}, "run_times": {"this_property": ["r²SCAN relaxation in a fixed cell, 5 runs (16 atoms, 432 k-points, spin-polarised): from 22 s (1 step) to 38 s (3 steps) on 16 vCPUs (AMD EPYC), summing to 2.6 min."]}}